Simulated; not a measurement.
{"formula": "Na2MgHf2S6", "space_group": "C2/m", "property": "electric field gradients and quadrupole couplings", "method": {"name": "r²SCAN", "program": "dft", "known_error": "In our tests on 74 crystals, 83 quadrupole couplings of various elements lay typically 10% from the measured ones, and within 25% four times in five, though small ones can be far off."}, "notes": ["The gradients are for atoms at rest. Vzz is the tensor's principal value of largest size. A coupling is the size of eQVzz/h, for the isotope's tabulated quadrupole moment Q (Stone, IAEA, INDC(NDS)-0833, 2021). A site's number counts its element's sites in the structure's order.", "Spin–orbit coupling is left out, which can move the gradients at and beside Hf. In our tests it moved some heavy elements' by next to nothing, and Bi's in Bi₂Se₃ by over half.", "The remaining notes are on the crystal's structure and ground state.", "The gap in r²SCAN is typically 20 to 30% too narrow, by our tests."], "values": {"sites": {"Na": {"Vzz_1e21_V_per_m2": -0.32, "asymmetry": 0.05, "Vzz_axis": "at 45° to its shortest bond (to S)", "isotope": "23Na", "quadrupole_coupling_size_MHz": 0.797, "highest_NQR_line_MHz": 0.399}, "Mg": {"Vzz_1e21_V_per_m2": -0.45, "asymmetry": 0.03, "isotope": "25Mg", "quadrupole_coupling_size_MHz": 2.16, "highest_NQR_line_MHz": 0.648}, "Hf": {"Vzz_1e21_V_per_m2": 1.0, "asymmetry": 0.11, "isotope": "177Hf", "quadrupole_coupling_size_MHz": 81.6, "highest_NQR_line_MHz": 17.5}, "S1": {"Vzz_1e21_V_per_m2": -0.76, "asymmetry": 0.59, "isotope": "33S", "quadrupole_coupling_size_MHz": 1.28, "highest_NQR_line_MHz": 0.676}, "S2": {"Vzz_1e21_V_per_m2": -0.56, "asymmetry": 0.37, "isotope": "33S", "quadrupole_coupling_size_MHz": 0.933, "highest_NQR_line_MHz": 0.477}}}, "structure": {"cell": {"a": 6.391, "b": 11.158, "c": 7.011, "beta": 107.39}, "sites": [["Na", "4g", 0, 0.1639, 0], ["Mg", "2c", 0, 0, 0.5], ["Hf", "4h", 0, 0.3337, 0.5], ["S", "4i", 0.2696, 0, 0.2874], ["S", "8j", 0.2405, 0.1719, 0.7142]], "relaxed_in": "r²SCAN", "starting_structure": "a calculated one from the Alexandria database"}, "ground_state": {"method": "r²SCAN", "program": "dft", "energy_above_hull_meV_per_atom": 0, "magnetic_order": "none"}, "run_times": {"this_property": ["r²SCAN single point with electric field gradients (11 atoms, 180 k-points): 24 s on 4 vCPUs (Intel Xeon)."]}}